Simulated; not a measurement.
{"formula": "Li3Tb2YSe6", "space_group": "C2/m", "property": "refractive index and optical absorption", "method": {"name": "r²SCAN by independent particles, moved to HSE06's gap, without excitons, local fields, phonons or spin–orbit coupling", "program": "our DFT code", "known_error": "We have no test with 4f electrons held in the core, and in our tests on 54 other crystals with direct gaps over 1.2 eV, it missed the refractive index measured below the gap by 3% on average."}, "notes": ["The 4f electrons of Tb are held in the core, so every transition from or to them is missing, and the real crystal can absorb light below these onsets.", "The onsets share the error of HSE06's gap. In our tests on six semiconductors with 4f electrons in the core, HSE06's gap was narrower than the measured one, mostly an edge of absorption, by 0.35 eV on average and by up to 0.6.", "Coordinates of k are in the reciprocal axes of the conventional cell.", "The remaining notes are on the crystal's structure and ground state.", "Tb is calculated as trivalent, with its 4f electrons held in the core, so their moment and levels are left out. Its PAW file is pslibrary's, regenerated with an added f projector that was set by agreement with VASP.", "The gap in r²SCAN is typically 20 to 30% too narrow, by our tests."], "caution": "Some of these results are doubtful; see the notes after them.", "structure": {"cell": {"a": 7.051, "b": 12.211, "c": 6.906, "beta": 109.9}, "sites": [["Li", "2a", 0, 0, 0], ["Li", "4g", 0, 0.3337, 0], ["Tb", "4h", 0, 0.1667, 0.5], ["Y", "2d", 0, 0.5, 0.5], ["Se", "4i", 0.2513, 0, 0.7519], ["Se", "8j", 0.2496, 0.1663, 0.2479]], "relaxed_in": "r²SCAN", "starting_structure": "a calculated one from the Alexandria database"}, "values": {"refractive_index_at_long_wavelengths": 2.47, "electronic_permittivity": 6.08, "refractive_index_at_589_nm": 2.64, "refractive_index_at_589_nm_by_polarisation": {"perpendicular to the ab plane": 2.54, "along b": 2.68, "along a": 2.68}, "birefringence_at_long_wavelengths": 0.105, "birefringence_at_589_nm": 0.143, "abbe_number": null, "onset_of_direct_absorption_at_1_per_μm_eV": 3.47, "onset_above_band_gap_eV": 1.14, "onset_of_direct_absorption_at_10_per_μm_eV": 3.53, "direct_absorption_at_589_nm_per_μm": 0, "efficiency_of_an_ideal_solar_cell_0.5_μm_thick_by_direct_absorption_percent": 0.9}, "ground_state": {"method": "r²SCAN", "program": "our DFT code", "energy_above_hull_meV_per_atom": 0, "magnetic_order_without_4f_moments": "none"}, "notes_on_the_results": {"notes": ["Every transition is moved up by 0.44 eV, which makes the least direct gap 2.93 eV, as in HSE06. The band gap in HSE06 is 2.34 eV, and without phonons nothing is absorbed between the two.", "The transition across r²SCAN's least direct gap, at the zone-boundary point k = (0.5, 0.5, −0.5), is forbidden or nearly so: its Kane energy 2|p|²/m is under 0.01 eV. The first transition at that point whose mean Kane energy is 1 eV or more lies 0.57 eV higher.", "Direct absorption that is under 1 per μm, but can still matter in a thick piece, begins at the least direct gap of 2.93 eV.", "The polarisations' onsets lie close together: their spread, from where one reaches 1 per μm to where all do, is 0.02 eV.", "Up to 10 eV, the mean ε₂, smoothed by 0.1 eV, has peaks of 12 at 4.0 eV and 11 at 6.3 eV.", "The mean index rises by 0.1537 from 656 to 486 nm, for an Abbe number of 10.7, which doesn't count, since with phonons the crystal would absorb some of that light across its indirect gap.", "Sunlight (AM1.5G) offers 8.4 mA/cm² above the band gap of 2.34 eV, of which a film 500 nm thick on a mirror, with no reflection at its front, absorbs 0.5 by direct transitions. With only the radiative loss of a perfect absorber with that gap, a film's efficiency would be 0.9%. With so indirect a gap a real film also absorbs with a phonon's help, as silicon does, and could be far more efficient."]}, "run_times": {"this_property": ["Our DFT code, HSE06 single point with band energies (12 atoms, 36 k-points, bands at 3 k-points): 2.2 min on 16 vCPUs (Intel Xeon).", "Our DFT code, r²SCAN single point with independent-particle optics (12 atoms, 4×4×4 k-mesh, 137 bands, k·p interpolation between the k-points): 3.9 min on 4 vCPUs (Intel Xeon).", "Our DFT code, r²SCAN single point with independent-particle optics (12 atoms, 4×4×4 k-mesh, 1 k-point for the optics, 36 empty bands): 47 s on 4 vCPUs (Intel Xeon).", "Together these used 53 vCPU-minutes."]}}